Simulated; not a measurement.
{"formula": "La4Si2O7Se3", "space_group": "I4_1/amd", "property": "point defect", "of": {"defect": "N on Se's site", "site": ["Se", "4b", 0, 0.25, 0.375]}, "method": {"name": "HSE06 supercell at one k-point, with the atoms held where r²SCAN left them after a search in PBEsol, and corrected for its size", "program": "VASP 6.6.1, with our DFT code for the band gap and the permittivities, and pydefect 0.10.1 for the correction", "known_error": "Only two deep acceptors' levels were checked, which were 0.06 and 0.13 eV deeper than measured; it binds localised holes less deeply than our study in r²SCAN, by up to 2 eV in the widest gaps."}, "notes": ["Only the nearest neighbours are listed, so longer bonds may be left out.", "The remaining notes are on the crystal's structure and ground state.", "The gap in r²SCAN is typically 20 to 30% too narrow, by our tests."], "caution": "Some of these results are doubtful; see the notes after them.", "values": {"host_band_gap_eV": 3.33, "stable_charges": [0, -1], "further_charges_may_be_stable": true, "transition_levels": [{"charges": "0/-1", "above_valence_band_eV": 0.51, "below_conduction_band_eV": 2.82}]}, "structure": {"origin_choice": 2, "cell": {"a": 12.307, "c": 14.75}, "sites": [["La", "16g", 0.1719, 0.4219, 0.875], ["La", "16h", 0, 0.0094, 0.3343], ["Si", "16h", 0, 0.1266, 0.0944], ["O", "8e", 0, 0.25, 0.1376], ["O", "16h", 0, 0.0274, 0.1698], ["O", "32i", 0.1155, 0.1098, 0.0421], ["Se", "4a", 0, 0.75, 0.125], ["Se", "4b", 0, 0.25, 0.375], ["Se", "16f", 0.3529, 0, 0]], "relaxed_in": "r²SCAN", "starting_structure": "a calculated one from the Materials Project"}, "ground_state": {"method": "r²SCAN", "program": "our DFT code", "energy_above_hull_meV_per_atom": 0, "magnetic_order": "none"}, "notes_on_the_results": {"notes": ["Charges from +1 to −1 were calculated, in a supercell of 64 atoms whose images lie 11.4 Å apart. There, at one mean-value k-point, away from Γ, VASP relaxed eleven defect structures with PBEsol, and then, with r²SCAN, the best at each charge that the defect held. A relaxation stops, often at its first step in the second functional, once it is predicted to gain under 4 meV more in the first or 8 meV in the second, and that gain is counted. One that runs out of steps may have up to 50 meV left. The size correction (after Kumagai and Oba) uses a static permittivity of 17.6 to 18.1 by axis. Of three sites it is on the one that is lowest at a charge of −1, by 0.47 and 0.71 eV in PBEsol. Its other charges were started only there, and on another site its levels may differ.", "VASP then ran HSE06 on three of the defect's structures and on the perfect cell, with the atoms held. Those are the states that were stable in r²SCAN or might become so, and the hybrid hasn't tested any other charge. The valence-band top is the perfect cell's highest level, moved by r²SCAN's step from its k-point to the true top, and the gap of 3.3 eV is HSE06's by our DFT code.", "As the Fermi level rises through the gap, the defect's charge goes from 0 to −1. (0/−1) lies 0.51 eV above the valence-band top and 2.82 eV below the conduction-band bottom. No positive state was found to be stable in the gap (but no starting structure put a second hole into the first one's distortion).", "Counting from the valence-band top, the study from r²SCAN's energies, in the same gap, has (0/−1) at 0.67 eV. That study's energy at a charge of 0 isn't plain r²SCAN's, whose self-interaction tends to spread a carrier. The trapped hole's energy is taken from its orbital, as calculated in the same structure without that carrier.", "At a charge of −1, it has 3 La at 2.27 to 2.40 Å and 2 O at 3.44 to 3.58 Å, where Se had 4 La at 3.02 Å and 2 O at 3.50 Å (of which 1 La is now 3.74 Å away), and lies 0.5 Å off the site, and 2 La atoms have moved 0.8 Å towards the defect's site. At a charge of 0, with one unpaired electron and 92% of the atoms' spin on one N, it has 3 La at 2.57 to 2.61 Å and 2 O at 3.42 to 3.55 Å, where Se had 4 La at 3.02 Å and 2 O at 3.50 Å (of which 1 La is now 3.42 Å away), and lies 0.3 Å off the site.", "With self-interaction taken out, the study in r²SCAN traps a hole 0.67 eV from the valence-band top, at a charge of 0. Methods can differ by half an eV or more on such a carrier, even on one structure.", "Much of the conduction-band bottom lies on La, whose 4f levels r²SCAN misplaces, so the defect's levels are less sure than usual.", "HSE06 often makes so wide a gap too narrow, by a few tenths of an eV or, in the widest, by over 2 eV, so levels may lie further from one edge or both than is given, and one just inside the true gap may be missed."]}, "run_times": {"this_property": ["Our DFT code, r²SCAN single point (64 atoms, 2×2×2 k-mesh): 23 s on 4 vCPUs (AMD EPYC).", "Our DFT code, HSE06 single point with band energies (64 atoms, 2×2×2 k-mesh, bands at 1 k-point): 14 min on 32 vCPUs (AMD EPYC).", "Our DFT code, r²SCAN single point with band energies (64 atoms, 16 k-points, bands at 4 k-points): 23 s on 16 vCPUs (AMD EPYC).", "Our DFT code, r²SCAN DFPT Γ-point phonons, permittivity and Born charges with their ground state (64 atoms, 16 k-points, further k-points of its own for the field's response): 5.2 min on 16 vCPUs (AMD EPYC).", "pydefect, finite-size charge corrections, 24 runs: 2 to 4 s each on 4 vCPUs (AMD EPYC), summing to 63 s.", "Its runs, timed or not, include those on the perfect crystal, and the semilocal search for the defect's structures."]}}